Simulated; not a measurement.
{"formula": "Ba2YAlO5", "space_group": "P2_1/c", "property": "electric field gradients and quadrupole couplings", "method": {"name": "r²SCAN", "program": "dft", "known_error": "In our tests on 74 crystals, 83 quadrupole couplings of various elements lay typically 10% from the measured ones, and within 25% four times in five, though small ones can be far off."}, "notes": ["The gradients are for atoms at rest. Vzz is the tensor's principal value of largest size. A coupling is the size of eQVzz/h, for the isotope's tabulated quadrupole moment Q (Stone, IAEA, INDC(NDS)-0833, 2021). A site's number counts its element's sites in the structure's order.", "The remaining notes are on the crystal's structure and ground state.", "The gap in r²SCAN is typically 20 to 30% too narrow, by our tests."], "caution": "Some of these results are doubtful; see the notes after them.", "structure": {"cell": {"a": 7.654, "b": 6.026, "c": 14.532, "beta": 120.25}, "sites": [["Ba", "4e", 0.1195, 0.2461, 0.1231], ["Ba", "4e", 0.3658, 0.7443, 0.3496], ["Y", "4e", 0.1397, 0.2494, 0.874], ["Al", "4e", 0.3365, 0.74, 0.082], ["O", "4e", 0.0185, 0.534, 0.7669], ["O", "4e", 0.172, 0.739, 0.6341], ["O", "4e", 0.2595, 0.5442, 0.4858], ["O", "4e", 0.2823, 0.0202, 0.516], ["O", "4e", 0.4008, 0.2398, 0.8292]], "relaxed_in": "r²SCAN", "starting_structure": "a guess, made by putting other elements into another crystal's structure, and relaxing or resizing it with learned potentials"}, "values": {"sites": {"Ba1": {"Vzz_1e21_V_per_m2": 8.92, "asymmetry": 0.7, "isotope": "137Ba", "quadrupole_coupling_size_MHz": 50.9, "highest_NQR_line_MHz": 27.5}, "Ba2": {"Vzz_1e21_V_per_m2": 12.4, "asymmetry": 0.91, "isotope": "137Ba", "quadrupole_coupling_size_MHz": 71.0, "highest_NQR_line_MHz": 40.1}, "Y": {"Vzz_1e21_V_per_m2": 10.1, "asymmetry": 0.28}, "Al": {"Vzz_1e21_V_per_m2": -1.16, "asymmetry": 0.57, "Vzz_axis": "at 21° to its shortest bond (to O)", "isotope": "27Al", "quadrupole_coupling_size_MHz": 4.1, "highest_NQR_line_MHz": 1.16}, "O1": {"Vzz_1e21_V_per_m2": -2.58, "asymmetry": 0.46, "isotope": "17O", "quadrupole_coupling_size_MHz": 1.6, "highest_NQR_line_MHz": 0.462}, "O2": {"Vzz_1e21_V_per_m2": 1.63, "asymmetry": 0.47, "isotope": "17O", "quadrupole_coupling_size_MHz": 1.01, "highest_NQR_line_MHz": 0.291}, "O3": {"Vzz_1e21_V_per_m2": -0.93, "asymmetry": 0.58, "isotope": "17O", "quadrupole_coupling_size_MHz": 0.573, "highest_NQR_line_MHz": 0.162}, "O4": {"Vzz_1e21_V_per_m2": 0.57, "asymmetry": 0.71, "isotope": "17O", "quadrupole_coupling_size_MHz": 0.353, "highest_NQR_line_MHz": 0.098}, "O5": {"Vzz_1e21_V_per_m2": 1.28, "asymmetry": 0.56, "isotope": "17O", "quadrupole_coupling_size_MHz": 0.793, "highest_NQR_line_MHz": 0.226}}}, "ground_state": {"method": "r²SCAN", "program": "dft", "energy_above_hull_meV_per_atom": 0, "magnetic_order": "none"}, "notes_on_the_results": {"notes": ["By Löwdin's projections, Al's p orbital along the axis of Vzz holds 0.46 electrons, and the two across it 0.44 each on average. These counts move charge from anions to cations, so they compare only between sites with like neighbours, and to about 0.03 electron. In our tests an imbalance of under 0.2 electron followed the gradient poorly.", "Where the asymmetry is near 1, Vzz's sign and axis say little."]}, "run_times": {"this_property": ["r²SCAN single point with electric field gradients (36 atoms, 80 k-points): 21 s on 16 vCPUs (AMD EPYC).", "r²SCAN single point (36 atoms, 80 k-points): 23 s on 16 vCPUs (AMD EPYC).", "Together these used 12 vCPU-minutes."]}}